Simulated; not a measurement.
{"formula": "InGaN2", "space_group": "I-42d", "property": "point defect", "of": {"defect": "Fe on Ga's site"}, "method": {"name": "r²SCAN supercell at one k-point, searched from several starting structures in PBEsol, relaxed in VASP, given its energies by single points in our DFT code, corrected for its size, and set against HSE06's band edges", "program": "VASP 6.6.1 for the supercells' structures, with our DFT code for their energies, our DFT code for the band edges and the permittivity, and pydefect 0.10.1 for the correction", "known_error": "Twenty-nine levels of Ti to Cu, nearly all in tetrahedral semiconductors, were 0.2 eV from measured ones on average, but both in gaps of over 3.5 eV were 0.8 too high; formation energies were 0.5 eV off for Schottky and Frenkel pairs, nearly all in halides, and a like calculation of neutral oxygen vacancies was 0.8 eV off. All those tests but the oxygen vacancies' had VASP's energies for the supercells, and not our DFT code's. The cells weren't relaxed again in our DFT code, which would usually change the energies only slightly. A capture's relaxation and emission peak are more sensitive to that."}, "notes": ["Charges from +3 to −3 were calculated, in a supercell of 64 atoms whose images lie 9.5 Å apart. There, at one mean-value k-point, away from Γ, VASP relaxed 34 defect structures with PBEsol, and then, with r²SCAN, the best at each charge that the defect held. A relaxation stops, often at its first step in the second functional, once it is predicted to gain under 4 meV more in the first or 8 meV in the second, and that gain is counted. One that runs out of steps may have up to 50 meV left. The size correction (after Kumagai and Oba) uses a static permittivity of 12.0 to 12.3 by axis."], "caution": "Some of these results are doubtful; see the notes after them.", "values": {"host_band_gap_eV": 1.5, "stable_charges": [3, 2, 1, 0], "transition_levels": [{"charges": "+3/+2", "above_valence_band_eV": 0.14, "below_conduction_band_eV": 1.36}, {"charges": "+2/+1", "above_valence_band_eV": 0.41, "below_conduction_band_eV": 1.08}, {"charges": "+1/0", "above_valence_band_eV": 0.65, "below_conduction_band_eV": 0.84}], "formation_energy_with_fermi_level_at_valence_band_top_eV": {"+3": -0.74, "+2": -0.61, "+1": -0.2, "0": 0.46}, "formation_energy_with_fermi_level_in_mid_gap_eV": 0.46, "growth_for_these_energies": {"chemical_potentials_from_elements_at_0_K_eV": {"Fe": -0.1, "Ga": -1.11}, "in_equilibrium_with": ["the phases into which the crystal would decompose, in its place", "elemental In", "solid GaN from the Materials Project", "solid InN from the Materials Project", "solid FeN from the Materials Project"]}, "unpaired_electrons": {"+3": 2, "+2": 3, "+1": 4, "0": 5}, "capture_of_a_carrier": {"charge_before": 1, "captures": "electron", "zero_phonon_line_eV": 0.84, "relaxation_energy_eV": null, "mean_phonon_energy_meV": null, "huang_rhys_factor": null, "classical_barrier_to_nonradiative_capture_eV": null, "emission_peak_if_radiative_eV": null, "emission_width_at_300_K_eV": null}}, "structure": {"cell": {"a": 4.771, "c": 9.364}, "sites": [["In", "4a", 0, 0, 0], ["Ga", "4b", 0, 0, 0.5], ["N", "8d", 0.2863, 0.25, 0.125]], "relaxed_in": "r²SCAN", "starting_structure": "a calculated one from the Alexandria database"}, "ground_state": {"method": "r²SCAN", "program": "our DFT code", "energy_above_hull_meV_per_atom": 33, "magnetic_order": "none"}, "notes_on_the_results": {"notes": ["Aligned by the mean electrostatic potential, HSE06's valence-band top lies 0.52 eV below r²SCAN's, and its conduction-band bottom 0.20 eV above r²SCAN's, whose gap is 0.78 eV with the supercell's settings. Unless it is said below, a deep level stays put while those edges move, so its depth changes by that edge's shift.", "The formation energies and levels are from single points in our DFT code with r²SCAN, at the same k-point, on the structures that VASP relaxed: the perfect cell's and the defect's at charges of +3, +2, +1 and 0. The elements' energies are our DFT code's too, as the chemical potentials are. The structures, the spins, the orbitals that decide which states count and the relaxation that follows a capture are VASP's. So are r²SCAN's own gap and band edges above. Any other structure's energy is VASP's, plus the two codes' difference at the nearest of those charges.", "At a charge of 0, with five unpaired electrons and 83% of the atoms' spin on one Fe, it has 4 N at 1.97 Å, where Ga had 4 N at 1.96 Å. At a charge of +1, with four unpaired electrons and 87% of the atoms' spin on one Fe, it has 4 N at 1.89 to 1.92 Å, where Ga had 4 N at 1.96 Å. At a charge of +2, with three unpaired electrons and 88% of the atoms' spin on one Fe, it has 4 N at 1.83 to 1.86 Å, where Ga had 4 N at 1.96 Å. At a charge of +3, with two unpaired electrons and 84% of the atoms' spin on one Fe, it has 4 N at 1.78 Å, where Ga had 4 N at 1.96 Å.", "By these energies the crystal can't form from N₂ at 1000 K and 1 bar (−1.03 eV for N), so, of the growths that its competing phases allow, the one that needs the least of that gas is taken, whether or not it is the best. These energies put the crystal 33 meV per atom above its competing phases of other formulas, so it is taken as level with them, which narrows the chemical potentials' range or fixes them.", "At a charge of +1 the defect can capture an electron from the conduction-band bottom, which frees 0.84 eV. The energy that the atoms then give to phonons is too sensitive to the small forces that were left on the initial structure, so it isn't given, and nor is what follows from it. Any error in HSE06's gap passes into these energies. Transitions within Fe's own d or f shells weren't calculated.", "Where Fe has a partly filled d or f shell, its levels are less sure, since r²SCAN misplaces such a shell. That near the valence-band top, and at so high a charge, (+3/+2) may not lie in the gap at all, given the error of the correction for the cell's size.", "With the Fermi level less than 0.30 eV above the valence-band top its energy is below zero, so it would form until it had pushed the Fermi level back.", "The level (+3/+2) lies inside r²SCAN's own valence band, and would leave the gap if it moved with that edge to HSE06's. The level (+2/+1) lies inside r²SCAN's own valence band, and would leave the gap if it moved with that edge to HSE06's. Only the nearest neighbours are listed, so longer bonds may be left out.", "The remaining notes are on the crystal's structure and ground state.", "At its size, the gap in r²SCAN is typically 20 to 40% too narrow, by our tests, and can be under half the real one."]}, "run_times": {"this_property": ["Our DFT code, r²SCAN single point, 6 runs: from 7 s (8 atoms, 5×5×5 k-mesh) to 80 s (64 atoms, 1 k-point, spin-polarised, charged cell) on 4 vCPUs, summing to 4.4 min.", "Our DFT code, HSE06 single point (8 atoms, 147 k-points): 8.5 min on 16 vCPUs (AMD EPYC).", "Our DFT code, r²SCAN single point with band energies (8 atoms, 6×6×6 k-mesh, bands at 4 k-points): 8 s on 4 vCPUs (AMD EPYC).", "Our DFT code, r²SCAN DFPT Γ-point phonons, permittivity and Born charges with their ground state (8 atoms, 400 k-points, further k-points of its own for the field's response): 30 s on 16 vCPUs (AMD EPYC).", "pydefect, finite-size charge corrections, 39 runs: 2 to 3 s each on 4 vCPUs (AMD EPYC), summing to 91 s.", "Its runs, timed or not, include those on the perfect crystal, and any on an element, but not those behind its hull of competing phases."]}}